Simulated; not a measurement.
{"formula": "HfS2", "space_group": "P-3m1", "property": "point defect", "of": {"defect": "S vacancy"}, "method": {"name": "r²SCAN+rVV10 supercell at one k-point, searched from several starting structures in PBEsol, corrected for its size, and set against HSE06's band edges, with the energies of the states that are stable or nearly so from a larger supercell of 108 atoms", "program": "VASP 6.6.1, with our DFT code for the band edges and the permittivity, and pydefect 0.10.1 for the correction", "known_error": "Seven anion vacancies' levels were 0.6 eV from measured ones on average; formation energies were 0.5 eV off for Schottky and Frenkel pairs, nearly all in halides, and a like calculation of neutral oxygen vacancies was 0.8 eV off; those tests had no larger supercell."}, "notes": ["Charges from +2 to 0 were calculated, in a supercell of 54 atoms whose images lie 10.9 Å apart. There, at one mean-value k-point, away from Γ, VASP relaxed five defect structures with PBEsol, and then, with r²SCAN+rVV10, the best at each charge that the defect held. A relaxation stops, often at its first step in the second functional, once it is predicted to gain under 4 meV more in the first or 8 meV in the second, and that gain is counted. One that runs out of steps may have up to 50 meV left. The size correction (after Kumagai and Oba) uses a static permittivity of 5 to 36 by axis.", "The remaining notes are on the crystal's structure and ground state.", "The gap in r²SCAN+rVV10 is typically 20 to 30% too narrow, by our tests."], "caution": "Some of these results are doubtful; see the notes after them.", "values": {"host_band_gap_eV": 1.86, "stable_charges": [2, 1, 0], "further_charges_may_be_stable": true, "transition_levels": [{"charges": "+2/+1", "above_valence_band_eV": 1.76, "below_conduction_band_eV": 0.09, "kind": "shallow donor"}, {"charges": "+1/0", "above_valence_band_eV": 1.83, "below_conduction_band_eV": 0.02, "kind": "shallow donor"}], "formation_energy_with_fermi_level_at_valence_band_top_eV": {"+2": -0.93, "+1": 0.83, "0": 2.67}, "formation_energy_with_fermi_level_in_mid_gap_eV": 0.93, "growth_for_these_energies": {"favours_the_defect": "most", "chemical_potentials_from_elements_at_0_K_eV": {"S": -1.87}, "in_equilibrium_with": ["solid Hf₅S₈ (structure by analogy)"]}, "opposite_growth": {"chemical_potentials_from_elements_at_0_K_eV": {"S": -0.15}, "in_equilibrium_with": ["solid HfS₃ from the Materials Project"], "adds_to_formation_energy_eV": 1.71}}, "structure": {"cell": {"a": 3.63, "c": 5.88}, "sites": [["Hf", "1a", 0, 0, 0], ["S", "2d", "1/3", "2/3", 0.2445]], "relaxed_in": "r²SCAN+rVV10", "starting_structure": "a calculated one from the Materials Project"}, "ground_state": {"method": "r²SCAN+rVV10", "program": "our DFT code", "energy_above_hull_meV_per_atom": 0, "magnetic_order": "none"}, "notes_on_the_results": {"notes": ["Aligned by the mean electrostatic potential, HSE06's valence-band top lies 0.30 eV below r²SCAN+rVV10's, and its conduction-band bottom 0.20 eV above r²SCAN+rVV10's, whose gap is 1.35 eV with the supercell's settings. These values leave out spin–orbit coupling, which hardly changes the ground state's gap. Unless it is said below, a deep level stays put while those edges move, so its depth changes by that edge's shift.", "With r²SCAN+rVV10, VASP also relaxed the states that are stable or nearly so in a larger supercell, of 108 atoms whose images lie 13.9 Å apart, and corrected them likewise. That changed their energies by −0.43 eV at +2 and −0.14 eV at +1. The results include those changes, while the structures and any other state's energy are the first cell's. Counting from the valence-band top, the first cell alone gave (+2/+1) at 1.48 eV; (+1/0) not settled. A still larger cell might move the formation energy by up to as much again, either way.", "The level (+2/+1) is shallow: no deeper state of its electron was found by a search that began in PBEsol, and a hydrogen-like model with a calculated band mass of 0.63 free-electron masses binds it by roughly 0.095 eV. The level (+1/0) is shallow: no deeper state of its electron was found by a search that began in PBEsol, and a hydrogen-like model with a calculated band mass of 0.63 free-electron masses binds it by roughly 0.024 eV.", "At a charge of +2, its 3 nearest Hf (at first 2.54 Å away) move about 0.3 Å outwards.", "No run was made at a negative charge, since the search stops where PBEsol shows no level of the defect's own for more electrons, so such a state isn't ruled out.", "With the Fermi level less than 0.47 eV above the valence-band top its energy is below zero, so it would form until it had pushed the Fermi level back.", "The remaining notes are on the crystal's structure and ground state.", "Only estimates put some other structures of this formula higher, so one may still be lower. They rest on stored DFT results in our DFT code's r²SCAN, shifted by a fit to the scale of our DFT code's r²SCAN+rVV10. Only the shift depends on structures that a learned potential relaxed."]}, "run_times": {"this_property": ["Our DFT code, r²SCAN single point, 2 runs (3 atoms): 3 s (196 k-points) and 5 s (700 k-points) on 4 vCPUs (AMD EPYC).", "Our DFT code, r²SCAN single point with band energies, 3 runs (3 atoms): from 4 s (320 k-points, bands at 4 k-points) to 6 s (196 k-points, bands at 119 k-points) on 4 vCPUs (AMD EPYC), summing to 15 s.", "Our DFT code, HSE06 single point with band energies (3 atoms, 288 k-points, bands at 4 k-points): 27 s on 16 vCPUs (AMD EPYC).", "Our DFT code, r²SCAN DFPT Γ-point phonons, permittivity and Born charges with their ground state (3 atoms, 288 k-points, 288-point k-mesh for the density and further k-points of its own for the field's response): 22 s on 4 vCPUs (AMD EPYC).", "pydefect, finite-size charge corrections, 9 runs: 2 to 3 s each on 4 vCPUs, summing to 20 s.", "Its runs, timed or not, include those on the perfect crystal, and any on an element, but not those behind its hull of competing phases."]}}